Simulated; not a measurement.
{"formula": "MgFeP2O7", "space_group": "P-1", "property": "Bader charges", "method": {"name": "r²SCAN+U (U = 2.5 eV on Fe), with Bader's analysis of the density", "program": "our DFT code", "known_error": "In our tests on over 100 crystals, our DFT code's and VASP's mean charges of an element differed by 0.01 e in the median, and by about 0.3 e at most, in perchlorates, where our DFT code's match a calculation with all the electrons."}, "notes": ["Sites are numbered by element in the order of the structure's list, and are given only where an element's atoms differ by 0.05 e or more.", "A Bader charge is not an oxidation state: in a salt it's usually smaller, and in an alloy it also counts how the atoms share the space.", "Our own script averages the atoms' charges, and gives any maximum of the density on a bond between two like atoms of a non-metal or metalloid to those atoms.", "The remaining notes are on the crystal's structure and ground state.", "In our tests on oxides, the gap in r²SCAN with a U missed measured ones by 0.5 eV on average, and was about as often too wide as too narrow.", "r²SCAN+U can choose the wrong magnetic order, or give one to a crystal that really has none."], "structure": {"cell": {"a": 5.495, "b": 6.365, "c": 7.343, "alpha": 82.12, "beta": 86.42, "gamma": 72.25}, "sites": [["Mg", "2i", 0.1707, 0.3442, 0.3487], ["Fe", "2i", 0.2384, 0.8435, 0.8028], ["P", "2i", 0.2763, 0.8016, 0.3879], ["P", "2i", 0.3067, 0.3182, 0.908], ["O", "2i", 0.1092, 0.649, 0.4314], ["O", "2i", 0.1245, 0.0422, 0.3309], ["O", "2i", 0.1406, 0.549, 0.8294], ["O", "2i", 0.1918, 0.1356, 0.8887], ["O", "2i", 0.3892, 0.3145, 0.1029], ["O", "2i", 0.4319, 0.7201, 0.2084], ["O", "2i", 0.4577, 0.7785, 0.544]], "relaxed_in": "r²SCAN+U (U = 2.5 eV on Fe)", "starting_structure": "a calculated one from the Materials Project"}, "values": {"mean_charges_e": {"Mg": 1.79, "Fe": 1.54, "P": 3.9, "O": -1.59}, "charges_of_unlike_sites_e": {"O1": -1.62, "O2": -1.59, "O3": -1.58, "O4": -1.55, "O5": -1.58, "O6": -1.63, "O7": -1.59}, "mean_basin_volumes_Å3": {"Mg": 4.8, "Fe": 10.8, "P": 2.7, "O": 14.3}}, "ground_state": {"method": "r²SCAN+U", "program": "our DFT code", "energy_above_hull_meV_per_atom": 0, "magnetic_order": "antiferromagnetic"}, "run_times": {"this_property": ["Our DFT code, r²SCAN+U single point with Bader charges (44 atoms, 84 k-points, spin-polarised): 86 s on 16 vCPUs (AMD EPYC)."]}}